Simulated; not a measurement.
{"formula": "Sr3In2P4", "space_group": "Pnnm", "property": "point defect", "of": {"defect": "interstitial H"}, "method": {"name": "r²SCAN+rVV10 supercell at one k-point, searched from several starting structures in PBEsol, corrected for its size, and set against HSE06's band edges", "program": "VASP 6.6.1, with our DFT code for the band edges and the permittivity, and pydefect 0.10.1 for the correction", "known_error": "Hydrogen's levels were 0.07 eV from measured ones on average in eight semiconductors; formation energies were 0.5 eV off for Schottky and Frenkel pairs, nearly all in halides, and a like calculation of neutral oxygen vacancies was 0.8 eV off."}, "notes": ["Charges from +1 to −1 were calculated, in a supercell of 72 atoms whose images lie 11.0 Å apart. There, at one mean-value k-point, away from Γ, VASP relaxed twelve defect structures with PBEsol, and then, with r²SCAN+rVV10, the best at each charge that the defect held. A relaxation stops, often at its first step in the second functional, once it is predicted to gain under 4 meV more in the first or 8 meV in the second, and that gain is counted. One that runs out of steps may have up to 50 meV left. The size correction (after Kumagai and Oba) uses a static permittivity of 14.8 to 17.5 by axis.", "H₂ is taken as no richer than at 1000 K and 1 bar, and all else is at 0 K.", "Only its likeliest places were calculated, so a lower one may have been missed. Only the nearest neighbours are listed, so longer bonds may be left out."], "caution": "The crystal's structure or ground state is in some doubt; see the notes after the results.", "values": {"host_band_gap_eV": 1.33, "stable_charges": [1, -1], "transition_levels": [{"charges": "+1/-1", "above_valence_band_eV": 1.03, "below_conduction_band_eV": 0.29}], "formation_energy_with_fermi_level_at_valence_band_top_eV": {"+1": 0.37, "-1": 2.44}, "formation_energy_with_fermi_level_in_mid_gap_eV": 1.04, "growth_for_these_energies": {"favours_the_defect": "most", "chemical_potentials_from_elements_at_0_K_eV": {"H": -0.71}, "in_equilibrium_with": ["H₂ gas at 1000 K and 1 bar"]}}, "structure": {"cell": {"a": 6.849, "b": 16.289, "c": 4.297}, "sites": [["Sr", "2a", 0, 0, 0], ["Sr", "4g", 0.2883, 0.1985, 0], ["In", "4g", 0.1341, 0.4146, 0], ["P", "4g", 0.2388, 0.5676, 0], ["P", "4g", 0.2453, 0.8339, 0]], "relaxed_in": "r²SCAN+rVV10", "starting_structure": "a calculated one from the Materials Project"}, "ground_state": {"method": "r²SCAN+rVV10", "program": "our DFT code", "energy_above_hull_meV_per_atom": 0, "magnetic_order": "none"}, "notes_on_the_results": {"notes": ["Aligned by the mean electrostatic potential, HSE06's valence-band top lies 0.27 eV below r²SCAN+rVV10's, and its conduction-band bottom 0.09 eV above r²SCAN+rVV10's, whose gap is 0.97 eV with the supercell's settings. Unless it is said below, a deep level stays put while those edges move, so its depth changes by that edge's shift.", "The level (+1/−1) takes more than one electron at once (negative U), and there the charge 0 lies 0.28 eV higher by a hydrogen-like estimate.", "At a charge of +1, it has 1 P at 1.45 Å. At a charge of −1, it has 1 In at 2.14 Å and 3 Sr at 2.38 Å.", "The remaining notes are on the crystal's structure and ground state.", "Learned potentials relaxed some other structures of this formula and put them higher, and DFT didn't calculate them, so one may still be lower.", "At its size, the gap in r²SCAN+rVV10 is typically 20 to 40% too narrow, by our tests, and can be under half the real one."]}, "run_times": {"this_property": ["Our DFT code, r²SCAN single point, 2 runs (18 atoms): 14 s (24 k-points) and 25 s (84 k-points) on 4 vCPUs (AMD EPYC).", "Our DFT code, r²SCAN single point with band energies (18 atoms, 24 k-points, bands at 44 k-points): 10 s on 16 vCPUs (AMD EPYC).", "Our DFT code, r²SCAN single point with band energies (18 atoms, 24 k-points, bands at 4 k-points): 10 s on 4 vCPUs (AMD EPYC).", "Our DFT code, HSE06 single point (18 atoms, 30 k-points): 86 s on 32 vCPUs (AMD EPYC).", "Our DFT code, r²SCAN single point with band energies (18 atoms, 64 k-points, bands at 4 k-points): 21 s on 4 vCPUs (AMD EPYC).", "Our DFT code, r²SCAN DFPT Γ-point phonons, permittivity and Born charges with their ground state (18 atoms, 48 k-points, 234-point k-mesh for the density and further k-points of its own for the field's response): 3.0 min on 16 vCPUs (AMD EPYC).", "pydefect, finite-size charge corrections, 16 runs: 2 to 3 s each on 4 vCPUs (AMD EPYC), summing to 41 s.", "Its runs, timed or not, include those on the perfect crystal, and any on an element, but not those behind its hull of competing phases."]}}